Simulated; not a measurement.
{"formula": "Ba3Sb2", "space_group": "P-3m1", "property": "spin–orbit splittings at the band edges", "method": {"name": "r²SCAN with spin–orbit coupling", "program": "dft", "known_error": "In our tests on 11 semiconductors with no atom heavier than tellurium, r²SCAN's split-off energies were typically 5% under the measured ones (in Carrier and Wei, arXiv:cond-mat/0403409), while its gaps are usually too narrow, and its spin splittings have had only one test against measurement (Sakano et al., arXiv:1205.3005)."}, "notes": ["The bands, and so the gap, were made self-consistent with spin–orbit coupling, with no atom moved.", "The crystal has an inversion, which with time reversal keeps every level twofold, so no band's spins are split."], "caution": "The crystal's structure or ground state is in some doubt; see the notes after the results.", "values": {"r²SCAN_gap_without_the_coupling_eV": 0.44, "r²SCAN_gap_with_the_coupling_eV": 0.42, "valence_top_at": "Γ", "conduction_bottom_at": "K", "valence_spin_splitting_meV": 0, "valence_spin_splitting_coefficient_α_eV_Å": 0, "conduction_spin_splitting_meV": 0, "conduction_spin_splitting_coefficient_α_eV_Å": 0}, "structure": {"cell": {"a": 5.888, "c": 7.326}, "sites": [["Ba", "1a", 0, 0, 0], ["Ba", "2d", "1/3", "2/3", 0.3027], ["Sb", "2d", "1/3", "2/3", 0.7877]], "relaxed_in": "r²SCAN+rVV10", "starting_structure": "a calculated one from the Alexandria database"}, "ground_state": {"method": "r²SCAN+rVV10", "program": "dft", "energy_above_hull_meV_per_atom": 23, "magnetic_order": "none"}, "notes_on_the_results": {"notes": ["Without the coupling, neither edge is a threefold level that lies clear of the other bands, so no split-off energy is given.", "The remaining notes are on the crystal's structure and ground state.", "The crystal's relaxation began in space group C2/m with 15 atoms in the primitive cell, and ended within 0.03 Å of the higher symmetry of space group P-3m1.", "The crystal lies 23 meV per atom above another structure of this formula, one from our own calculations in space group Pnma.", "In r²SCAN+rVV10, a gap as narrow as this crystal's is often half the real one, or less."]}, "run_times": {"this_property": ["r²SCAN single point, 2 runs (5 atoms): 4 s (4×4×4 k-mesh) and 5 s (240 k-points) on 4 vCPUs (Intel Xeon).", "r²SCAN single point with band energies, 2 runs (5 atoms, 135 k-points): 12 s (bands at 75 k-points) and 14 s (bands at 6 k-points) on 4 vCPUs (Intel Xeon).", "r²SCAN+SOC single point with band energies (5 atoms, 100 k-points, with a search for the band edges over many further k-points): 8 s on 16 vCPUs (AMD EPYC).", "Together these used 4.5 vCPU-minutes."]}}